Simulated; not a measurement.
{"property": "XPS core-level shifts at a defect", "host": "silicon", "formula": "Si", "space_group": "Fd-3m", "defect": "S on a site of Si next to an interstitial Cl", "symbol": "S_Si–Cl_i(+1)", "charge": 1, "series": ["Core-level shifts of Cl in silicon", "Core-level shifts of S in silicon", "Core-level shifts of the host's atoms around a guest on a site of Si next to an interstitial Cl in silicon"], "method": "Every value is calculated by DFT, and not measured, in the plane-wave PAW program VASP 6.6.1. The cell has 216 sites, on a lattice from r²SCAN in our DFT code, with one mean-value k-point, a cutoff of 320 eV and the PAW files Cl_GW, S_GW and Si_GW. The start is the lowest state of this charge in an earlier search of many sites, shapes and spins, in r²SCAN and HSE06. Its relaxation is in the meta-GGA r²SCAN, as a closed shell. That state's bonds, charges and core levels are used to choose at most three atoms, within 5.5 Å of the defect. On that structure, r²SCAN, the screened hybrid HSE06 and the GGA PBEsol give each one's binding energy as the difference of two total energies (ΔSCF), without and with a whole core hole. Its electron leaves the cell, the valence electrons relax, and the atoms and the other core electrons are held. The hole has no spin, and there is no spin–orbit coupling. Such an energy holds a constant of the PAW file, so only its shift is given, from a reference in the same supercell. Our own code aligns each cell with the perfect one by its far atoms' core levels, and takes out the potential of a charged defect's images, as Kumagai and Oba's point charges (Phys. Rev. B 89, 195205) in the crystal's calculated static permittivity. The warm-ups start from neutral atoms' density, which in a charged cell draws a harmless warning from VASP's mixer (BRMIX).", "definitions": "A positive shift is to a higher binding energy. It's that between two peaks of one sample, with one Fermi level, in the limit of few defects. A defect that moves the Fermi level also moves all the peaks together, which isn't counted. A charged defect's own potential is counted, with no screening by free carriers or by a nearby defect of the other sign. The initial-state part is from the Kohn–Sham core level in the ground state, and the screening part is the rest, which is negative where the electrons screen the hole better than at the reference. The final state is the one that an SCF with a closed shell reached, and there are no satellites, widths or intensities. Few atoms lie beside a dilute defect, so a shift doesn't show that its peak could be seen. A small v is a vacancy.", "lab_check": "This method missed its lab check, whose mark was a mean miss of 25%. On 36 shifts of a host's atom with one or two known bonds changed, r²SCAN's mean miss was 0.63 eV, or 56% of the measured shifts' mean size (59% in HSE06 and 52% in PBEsol). Of the 34 that were measured at 0.3 eV or more, it gave 33 the right sign and 1 almost no shift, but it gave the smaller shift of Si–H in silicon the wrong sign. All are lines of O, C, Si, Ge or As, so no metal's line was checked, and none was measured at a lone defect in a bulk crystal. They are of the same bond at a surface, at an interface or in a film, where its strain, screening and charge differ. Our shift was too large in 13 of the 14 where our defect was charged (mostly O–H), and too small in 15 of the 22 where it was neutral. On 6 shifts between two forms of a guest, mostly in heavily doped or implanted samples, r²SCAN's mean miss was 2.55 eV (89%), with every sign right. Most of that miss is from two shifts in SiO₂ between forms of opposite charge, which it made about 2.5 times too large.", "known_error": "In our tests in r²SCAN, a cell about twice as large moved 35 shifts at 16 charged defects by a mean 0.02 eV (1.5% of their mean size) and at most 0.08, and 12 shifts at 6 neutral ones by a mean 0.04 eV (6%) and at most 0.15, at a deep defect in silicon. A cutoff of 600 eV with harder PAW files for the light elements moved 20 shifts by a mean 0.01 eV (0.7%). Like atoms' core levels in the perfect cells differ by up to 0.04 eV, and mostly by under 0.01, so a shift of under 0.1 eV means little. Searching 61 defects again, with three times the random moves, found a lower state at 7 of their 183 stable charges (4%).", "notes": ["With one k-point, atoms that should be alike beside a deep defect in silicon can differ in their places and shifts, and the most shifted of them is the one given. ", "In our tests on a few gas molecules, the frozen core of this PAW file for S made S 2p shifts about 6% larger than all-electron ΔSCF's in PySCF.", "In our tests on a few gas molecules, the frozen core of this PAW file for Si made Si 2p shifts about 10% larger than all-electron ΔSCF's in PySCF with bonds to F or Cl, and about 20% with bonds to O."], "lines": [{"line": "Cl 2p", "atom": "Cl1", "which": "the defect's own Cl", "neighbours_in_r²SCAN": "1 Si at 2.05 Å and 1 S at 2.63 Å", "against": "the line of Cl_i(+1) in the same crystal", "shift_eV": {"r²SCAN": -1.2, "HSE06": -1.22, "PBEsol": -1.12}, "agreement_between_methods": "The three methods agree on the sign. They span 0.10 eV, or 8% of their mean size.", "parts_in_r²SCAN_eV": {"initial_state": -1.35, "screening": 0.15}, "alignment_and_images_included_in_r²SCAN_eV": -0.01, "reference_sites_in_r²SCAN": [{"neighbours": "2 Si at 2.14 Å"}]}, {"line": "S 2p", "atom": "S2", "which": "the defect's own S", "neighbours_in_r²SCAN": "6 Si at 2.30 to 2.96 Å and 1 Cl at 2.63 Å", "against": "the line of S_Si(0) in the same crystal", "note": "With the hole in the reference the far atoms feel only part of the charge that they do of a hole in the perfect crystal (66% in r²SCAN, 72% in HSE06 and 73% in PBEsol). So some charge may have fallen towards that hole, or another final state may lie close by, and this shift is less sure.", "shift_eV": {"r²SCAN": 0.06, "HSE06": 0.12, "PBEsol": 0.08}, "agreement_between_methods": "The three methods don't settle the sign, as at least one is within 0.1 eV of zero. They span 0.06 eV.", "parts_in_r²SCAN_eV": {"initial_state": -0.15, "screening": 0.21}, "alignment_and_images_included_in_r²SCAN_eV": 0.24, "reference_sites_in_r²SCAN": [{"neighbours": "4 Si at 2.39 to 2.49 Å"}]}, {"line": "Si 2p", "atom": "Si6", "which": "the Si whose bonds the defect changes most, or one of several such, which is on or near a site of its own, 2.3 Å from the nearest part of the defect", "neighbours_in_r²SCAN": "3 Si at 2.33 to 2.38 Å, 1 S at 2.34 Å and 1 Cl at 3.00 Å", "against": "the line of Si in the perfect crystal", "shift_eV": {"r²SCAN": 1.01, "HSE06": 1.1, "PBEsol": 0.9}, "agreement_between_methods": "The three methods agree on the sign. They span 0.20 eV, or 20% of their mean size.", "parts_in_r²SCAN_eV": {"initial_state": 1.11, "screening": -0.1}, "alignment_and_images_included_in_r²SCAN_eV": 0.25, "reference_sites_in_r²SCAN": [{"neighbours": "4 Si at 2.36 Å"}]}], "structure_in_r²SCAN": {"shape": "One Cl lies between the sites, with 1 Si at 2.05 Å and 1 S at 2.63 Å. One S lies between the sites, with 6 Si at 2.30 to 2.96 Å and 1 Cl at 2.63 Å. A 4-fold site of Si is empty, 1.15 Å from the Cl and 1.50 Å from the S. Those two atoms are 2.63 Å apart.", "largest_force_eV_per_Å": 0.03, "triplet_above_the_closed_shell_at_this_structure_and_k_point_eV": 0.99, "nearest_and_most_shifted_atoms": {"columns": "atom, x, y and z (Å from the defect's middle), and initial-state shift (eV; Cl 2p, S 2p and Si 2p) from its own site in the perfect crystal, or for one of the defect's own atoms from its reference", "rows": ["Cl1 -0.547 0.807 -0.792 -1.35", "S2 0.690 -0.843 0.836 -0.15", "Si3 -1.937 1.863 -1.867 +0.56", "Si4 -1.426 -1.472 1.466 +1.06", "Si5 1.363 -1.473 -1.308 +1.10", "Si6 1.364 1.304 1.469 +1.11", "Si7 -0.099 -2.828 2.822 +0.21", "Si8 2.719 -2.829 0.013 +0.20", "Si9 2.719 -0.019 2.824 +0.20", "Si10 -0.216 2.967 -2.972 +0.13", "Si11 -3.016 2.907 -0.096 +0.16", "Si12 -3.013 0.090 -2.909 +0.16", "Si13 1.252 -4.114 1.360 +0.24", "Si14 1.252 -1.365 4.108 +0.24", "Si15 4.005 -1.364 1.359 +0.24", "Si16 2.530 2.697 -0.067 +0.46", "Si17 -0.163 -2.644 -2.699 +0.46", "Si18 -0.163 2.694 2.639 +0.46", "Si19 -2.805 -2.647 -0.066 +0.46", "Si20 -2.804 0.061 2.641 +0.46"]}, "references": {"Cl_i(+1)": "One Cl lies between the sites, with 2 Si at 2.14 Å. Of the host's other atoms, these have drawn apart: Si–Si from 2.36 to 3.95 Å.", "S_Si(0)": "One S lies on a 4-fold site of Si, with 4 Si at 2.39 to 2.49 Å."}, "primitive_cell_Å": ["0.0000 2.7221 -2.7221", "-2.7221 -2.7221 0.0000", "0.0000 2.7221 2.7221"], "supercell_matrix": [[-3, -6, -3], [-3, 0, 3], [-3, 0, -3]], "nearest_image_Å": 16.3}, "run_times": ["r²SCAN relaxation in VASP, with core levels and a triplet's single point, 3 runs (216 to 217 atoms): 613 to 933 s each on 16 vCPUs (AMD EPYC, Intel Xeon).", "r²SCAN relaxation of the perfect cell in VASP, with core levels and Bader charges (216 atoms): 466 s on 16 vCPUs (AMD EPYC).", "r²SCAN single point in VASP, and its Bader charges in critic2 (216 atoms): 447 s on 16 vCPUs (Intel Xeon).", "r²SCAN single points without a core hole and with each, in VASP, from a semilocal warm-up, 4 runs (216 to 217 atoms): 488 to 1,499 s each on 16 vCPUs (AMD EPYC, Intel Xeon).", "HSE06 single point without a core hole, in VASP, from a semilocal warm-up, 4 runs (216 to 217 atoms): 1,063 to 1,251 s each on 16 vCPUs (AMD EPYC).", "HSE06 single point with a core hole, in VASP, from a semilocal warm-up, 6 runs (216 to 217 atoms): 796 to 1,374 s each on 16 vCPUs (AMD EPYC, Intel Xeon).", "PBEsol single points without a core hole and with each, in VASP, from a semilocal warm-up, 4 runs (216 to 217 atoms): 215 to 790 s each on 16 vCPUs (AMD EPYC, Intel Xeon).", "PBEsol single point without a core hole, in VASP, from a semilocal warm-up (216 atoms): 156 s on 16 vCPUs (AMD EPYC)."]}